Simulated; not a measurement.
{"title": "A matched pair for the selective deposition of Mo: MoO₂Cl₂, with aniline as the inhibitor, on nitrided Si and on HfO₂", "precursor": "MoO₂Cl₂ [dichlorodioxomolybdenum]", "inhibitor": "aniline", "co-reactant": "H₂ [hydrogen]", "series": ["Selective deposition: MoO₂Cl₂ [dichlorodioxomolybdenum], after aniline, on two surfaces. The first is each member in turn, and the second is amorphous HfO₂ with 6.7 OH per nm²"], "method": "Plane-wave PAW DFT, on periodic slabs. Learned potentials quenched any glass and proposed the poses and paths, and r²SCAN+rVV10 refined the lowest, so it gives the structures, bond lengths and charges. The other functionals' energies are single points on those structures, with hybrids only where the slab has a gap. A lower pose or path may exist, and only a few sorts of first reaction were searched. On a layer those were up to three sorts at what is left of the surface, and one attack on the inhibitor.", "known_errors": "Such calculations failed our test of whether they predict a measured selectivity. A kinetic rule, which we fixed beforehand, turned their energies into a call of growth on one surface, on the other, or with no selectivity. It was right for 22 of 50 published cases (44%), where always saying “no selectivity” is right for 25. Of the 25 selective cases it got 6 and had 3 backwards, and it called 9 of the other 25 selective. Where all the functionals agreed it was right for 19 of 38. On 24 further cases it got 11, as does that same guess. This tests the slabs, the energies and that rule together, and says nothing of any one energy's accuracy. The simpler comparisons of rates that are given here weren't tested themselves, and neither they nor the methods' agreement should be read as a forecast of whether or where a film grows. Each surface is one small, ideal patch, which is taken to stay as it is. A rate is that of the most reactive site that was found, however scarce, so a face with few such sites can seem as reactive as one with many. Steps, grain boundaries, dirt, later reactions, the precursor's decomposition in the gas and the growth of nuclei are left out, so a ratio of first steps' rates isn't a film's selectivity. This method's transition states missed our check against measurements: r²SCAN+rVV10 put 18 of 19, mostly of small molecules on silicon and metals, lower against the gas than experiments do, and was off by 0.38 eV on average (76% of their mean size, or 3.7 decades in a rate at 250 °C), and rev-vdW-DF2 by 0.30 eV (59%). A second check judged r²SCAN+rVV10's mean errors by pass marks that we fixed beforehand. Its measurements are mostly of small molecules, and its desorptions mostly of weakly bound ones, near 200 K. The 55 free-energy barriers to desorption from metals were 22% off, mostly too high, which passes, but is no better than guessing one value for all (rev-vdW-DF2 was 30% off, mostly too low, and misses). Without Au and Ag r²SCAN+rVV10's error is 32%, which would miss. The 31 on bare oxides and graphite were 18% off, which passes (rev-vdW-DF2 was 29% off, and misses). The 20 prefactors of desorption were 1.5 decades off, mostly too high, which only just passes, but is no better than guessing one value for all. The 16 free-energy barriers to a first reaction on metals were 26% off, mostly too low, which misses (rev-vdW-DF2 was 26% off, mostly too low, and misses). The 14 free-energy barriers to a layer's decomposition on metals were 51% off, mostly too high, which misses, and is no better than guessing one value for all (rev-vdW-DF2 was 50% off, and misses). The worst was four times too high, in a perfect layer that left its fragments no free site, and 3 more layers gave no value. The 10 chances that a precursor reacts at a collision were 4.2 decades off, too high in 8, which misses, and is no better than guessing one value for all (rev-vdW-DF2 was 4.0 decades off, too high in 8, and misses). About half of those references are our estimates from the dose that saturates a face, whereas the calculation is for its best site. The 12 chances that H₂ or CH₄ reacts at a collision with a metal were 1.6 decades off, too high in 12, which passes (rev-vdW-DF2 was 1.0 decades off, too high in 10, and passes). The 43 full layers' densities were 27% off, which misses. On metals the outcome was right for 42 of 43 molecules that react on heating, and 18 of 27 that leave whole, which misses. Another 5 of its slowest cases hadn't ended. No rate was checked for a precursor of Mo, Ru or Hf, on a native oxide, or for any precursor on a layer.", "definitions": "Energies are electronic ones, in eV, with no zero-point term. A binding energy, a top and a reaction energy count from the surface and the molecule apart, and are negative where they lie lower. A reaction's top is its highest saddle, or what stands in for one, and its products may lie higher still. Its barrier is that top above the whole molecule's bound state, as it's given. No barrier was searched between that state and the gas or a path's start, so the desorption barrier is taken as the binding's size. A reaction's values are those of the site where its path was followed, and its product may lie lower at another. A table of the fastest reaction's rates takes each method's own fastest at each temperature. But on a layer each reaction's way in from the gas was followed too, and gives the top where it's the harder step. A layer's loss counts from the intact layer, with any co-reactant apart. It's that of one of the better-held molecules, so a weaker one may go sooner, and the last ones later. A method that has no value for it is given r²SCAN+rVV10's in the fates. Those and the uptakes are a freshly dosed layer's, before any co-reactant. A star marks what is bound to the surface, and ·H a molecule or ligand that has taken up a hydrogen.", "rates": {"about": "Rates are by transition-state theory, from each named method's energies on r²SCAN+rVV10's structures, with a value for each temperature. The spread is the range of the methods' logarithms. rev-vdW-DF2 and optB88-vdW are close kin, so their agreement shows little. Gases are ideal, with their translation, rigid rotation, symmetry number and spin. Calculated vibrations are r²SCAN+rVV10's harmonic ones, of the whole molecule and of the surface's light atoms that it engages. A small imaginary one counts as real, and any under 50 cm⁻¹ is raised to that. Vibrations from the clean face are r²SCAN+rVV10's harmonic ones for the same sort of state without the inhibitor, so they leave out any entropy that crowding takes. Estimated vibrations come from a rule of ours, which turns a gas's rigid motions into soft vibrations and is fitted to calculated ones, so their prefactors are only typical ones. On 919 calculated states, most of them outside that fit, it misses the free energy's thermal part by 12% on average (about 13-fold in a rate at 280 °C), and by far more with bulky ligands, so it's shifted to match a like calculated state where there is one. Every site is taken to cover 0.2 nm², to match the calculated one, to ignore its neighbours and to trap each molecule that strikes it while it's empty. Desorption follows from that by detailed balance. “At once” marks a constant over kT/h, about 10¹³ s⁻¹, where this theory fails and no spread is given. A reaction's rate is how fast an unreacted site is converted for good, if that were its only reaction. A product can fall back until its by-product leaves, or until a further step uses it up, which is assumed to take a second. Only the time that a site spends unreacted is counted, unless a reaction's note says otherwise, so a rate can exceed that step's. A layer's group that leaves as a molecule counts as lost only once it's in the gas. The rate includes the wait for a molecule, so it can't exceed the collisions, and methods that all reach that limit may still differ on the barrier. Tunnelling, other conformers and a weakly bound molecule's free gliding are left out, so the spread isn't the whole error. These are single steps on an ideal face, and not rates of growth.", "celsius": [250, 400, 550], "pressures_Pa": {"precursor": 10, "inhibitor": 100, "co-reactant": 100}}, "surfaces": {"nitrided Si": {"is": "Si(100)-(2×1), with one NH₂ and one H on each dimer, and every NH₂ on the same side of the row", "slab's_band_edges_from_the_vacuum_eV": {"r²SCAN+rVV10": {"highest_filled": -4.52, "lowest_empty": -3.01}, "HSE06-D3(BJ)": {"highest_filled": -4.82, "lowest_empty": -2.86}}}, "HfO₂": {"is": "amorphous HfO₂ with 6.7 OH per nm²", "note": "This is one patch of 1.2 nm² of one glass, whose sites differ from each other and from other patches'.", "slab's_band_edges_from_the_vacuum_eV": {"r²SCAN+rVV10": {"highest_filled": -5.69, "lowest_empty": -1.4}, "HSE06-D3(BJ)": {"highest_filled": -6.39, "lowest_empty": -1.07}}}}, "precursor_on_the_clean_surfaces": {"nitrided Si": {"cell": "1.18 nm², 88 atoms before the gas, 2×2 k-points and 540 eV", "doubts": ["Some of these results are doubtful; see the notes after them."], "whole_molecule": {"held_by": "2 bonds between its Mo and the face's N and 2 hydrogen bonds between its Cl and the face's H", "shortest_distances_Å": {"its Mo to the face's N": 2.34, "its Cl to the face's H": 2.45}, "its_most_stretched_bond": "Mo–Cl, by 8%", "binding_energy_eV": {"r²SCAN+rVV10": -1.23, "rev-vdW-DF2": -1.08, "optB88-vdW": -1.22, "HSE06-D3(BJ)": -1.35, "ωB97M-V": -1.29, "spread": "0.27 eV (22%)"}, "vibrations": "calculated", "desorption": {"log10_prefactor_per_second_at_400_C": 18.7, "log10_rate_constant_per_second": {"r²SCAN+rVV10": [8.3, 10.7, 12.1], "rev-vdW-DF2": [9.7, 11.7, 13.0], "optB88-vdW": [8.4, 10.7, 12.2], "HSE06-D3(BJ)": [7.2, 9.7, 11.4], "ωB97M-V": [7.7, 10.2, 11.7], "spread": [2.5, 2.0, 1.6]}}}, "fastest_reaction_by_r²SCAN+rVV10_at_400_C": {"equation": "N–H* + MoO₂Cl₂ → N–MoO₂Cl* + HCl", "sort": "exchange of its Cl with the face's N–H", "lengths_at_its_top_Å": {"N–H, parting": 1.4, "Mo–Cl, parting": 2.38, "Mo–N, forming": 2.14}, "barrier_eV": {"r²SCAN+rVV10": 0.54, "rev-vdW-DF2": 0.48, "optB88-vdW": 0.52, "HSE06-D3(BJ)": 0.51, "spread": "0.06 eV (11%)"}, "reaction_energy_with_the_by_product_in_the_gas_eV": {"r²SCAN+rVV10": -0.01, "rev-vdW-DF2": -0.01, "optB88-vdW": -0.09, "HSE06-D3(BJ)": -0.22, "spread": "0.21 eV"}, "desorption_barrier_of_the_by_product_eV": {"r²SCAN+rVV10": 0.9, "rev-vdW-DF2": 0.85, "optB88-vdW": 0.87, "HSE06-D3(BJ)": 0.93, "spread": "0.08 eV (9%)"}, "vibrations": "calculated", "log10_prefactor_per_second_at_400_C": 12.9, "notes_on_the_results": {"doubts": ["At its path's end the HCl has given its proton to another atom, so its desorption energy includes its forming again."]}}, "log10_rate_of_the_fastest_reaction_per_site_per_second": {"r²SCAN+rVV10": [3.5, 2.6, 2.0], "rev-vdW-DF2": [2.8, 2.3, 1.6], "optB88-vdW": [3.7, 2.9, 2.2], "HSE06-D3(BJ)": [4.1, 3.7, 3.0], "spread": [1.4, 1.4]}, "other_reactions": [{"equation": "N–H* + MoO₂Cl₂ → N–MoOCl₂(OH)*", "doubts": ["Some of these results are doubtful; see the notes after them."], "r²SCAN+rVV10": {"reaction_energy_eV": -2.01}, "notes_on_the_results": {"doubts": ["At 400 °C its product mostly falls back.", "Its path passes through a minimum at -2.37 eV in r²SCAN+rVV10, and its rate includes the wait there, with another state's vibrations standing in for that minimum's. At 400 °C its product mostly returns to that minimum, so that wait rests on the assumed further step, and would be shorter if that is quicker.", "The total spin changes on its way, and that crossing wasn't calculated.", "Its saddle is very loose, or another motion's."]}}, {"equation": "Si–H* + MoO₂Cl₂ → Si–(MoO₂Cl₂·H)*", "doubts": ["Its top is the highest structure on the lowest way through all that DFT's search calculated, and may be no true saddle."], "r²SCAN+rVV10": {"reaction_energy_eV": -1.35}, "notes_on_the_results": {"doubts": ["At 400 °C its product mostly falls back."]}}, {"equation": "MoO₂Cl₂ → MoOCl₂* + O*", "doubts": ["Its top is the highest structure on the lowest way through all that DFT's search calculated, and may be no true saddle.", "Some of these results are doubtful; see the notes after them."], "r²SCAN+rVV10": {"reaction_energy_eV": -2.43}, "notes_on_the_results": {"doubts": ["Its reaction energy is that of a lower form of the product, to which no way was calculated."]}}], "notes_on_the_results": {"doubts": ["D3's coefficients for Mo switch near these structures, by a step of about 0.11 eV for each such atom, so HSE06-D3(BJ)'s values are less sure."]}}, "HfO₂": {"cell": "1.19 nm², 105 atoms before the gas, 1×1 k-points and 540 eV", "doubts": ["Some of these results are doubtful; see the notes after them."], "whole_molecule": {"held_by": "2 bonds between its Mo and the face's O, 1 bond between its O and the face's Hf, 1 hydrogen bond between its Cl and the face's H and 1 hydrogen bond between its O and the face's H", "shortest_distances_Å": {"its Mo to the face's O": 2.07, "its O to the face's Hf": 2.21, "its Cl to the face's H": 2.14}, "its_most_stretched_bond": "Mo–Cl, by 9%", "bader_charge_of_the_bound_molecule_e": -0.22, "binding_energy_eV": {"r²SCAN+rVV10": -1.92, "rev-vdW-DF2": -1.5, "optB88-vdW": -1.7, "HSE06-D3(BJ)": -1.88, "ωB97M-V": -1.86, "spread": "0.42 eV (22%)"}, "vibrations": "calculated", "desorption": {"log10_prefactor_per_second_at_400_C": 18.1, "log10_rate_constant_per_second": {"r²SCAN+rVV10": [0.8, 4.7, 7.1], "rev-vdW-DF2": [4.8, 7.8, 9.7], "optB88-vdW": [3.0, 6.4, 8.5], "HSE06-D3(BJ)": [5.0, 7.4], "ωB97M-V": [1.4, 5.1, 7.5]}}}, "fastest_reaction_by_r²SCAN+rVV10_at_400_C": {"equation": "O–H* + MoO₂Cl₂ → O–MoO₂Cl* + HCl", "doubts": ["Some of these results are doubtful; see the notes after them."], "sort": "exchange of its Cl with the face's O–H", "lengths_at_its_top_Å": {"O–H, parting": 1.37, "H–Cl, forming": 1.44, "Mo–O, forming": 1.89}, "barrier_eV": {"r²SCAN+rVV10": 0.59, "rev-vdW-DF2": 0.48, "optB88-vdW": 0.54, "HSE06-D3(BJ)": 0.46, "ωB97M-V": 0.71, "spread": "0.25 eV (42%)"}, "reaction_energy_with_the_by_product_in_the_gas_eV": {"r²SCAN+rVV10": -1.02, "rev-vdW-DF2": -0.77, "optB88-vdW": -0.89, "HSE06-D3(BJ)": -1.1, "ωB97M-V": -1.01, "spread": "0.33 eV (32%)"}, "the_same_with_the_product_settled_to_a_lower_form_which_the_rates_do_not_use_eV": {"r²SCAN+rVV10": -1.22, "rev-vdW-DF2": -0.93, "optB88-vdW": -1.05, "HSE06-D3(BJ)": -1.31, "ωB97M-V": -1.21, "spread": "0.38 eV (31%)"}, "desorption_barrier_of_the_by_product_eV": {"r²SCAN+rVV10": 0.36, "rev-vdW-DF2": 0.33, "optB88-vdW": 0.36, "HSE06-D3(BJ)": 0.38, "ωB97M-V": 0.28, "spread": "0.10 eV (28%)"}, "vibrations": "calculated", "log10_prefactor_per_second_at_400_C": 12.4, "notes_on_the_results": {"doubts": ["An approximate top stands in for its transition state, so its rate is rough.", "Its top is a saddle that a separate search of ours found, and wasn't converged again here."]}}, "log10_rate_of_the_fastest_reaction_per_site_per_second": {"r²SCAN+rVV10": [4.2, 4.2, 4.1], "rev-vdW-DF2": [4.2, 4.2, 4.0], "optB88-vdW": [4.2, 4.2, 4.1], "HSE06-D3(BJ)": [4.2, 4.2, 4.1], "ωB97M-V": [4.2, 4.2, 4.1], "spread": [0.0, 0.0, 0.1]}, "other_reactions": [{"equation": "MoO₂Cl₂ → MoO₂Cl* + Cl*", "doubts": ["Some of these results are doubtful; see the notes after them."], "r²SCAN+rVV10": {"reaction_energy_eV": -1.87}, "notes_on_the_results": {"doubts": ["At 400 °C its product mostly falls back.", "One of its bonds parts where no saddle was located, so its saddle is that of another stage.", "Its saddle is very loose, or another motion's."]}}, {"equation": "O–H* + MoO₂Cl₂ → O–MoOCl₂(OH)*", "doubts": ["Some of these results are doubtful; see the notes after them."], "r²SCAN+rVV10": {"reaction_energy_eV": -1.96}, "notes_on_the_results": {"doubts": ["At 400 °C its product mostly falls back.", "Its reaction energy is that of a lower form of the product, to which no way was calculated."]}}], "notes_on_the_results": {"doubts": ["D3's coefficients for Mo switch near these structures, by a step of about 0.09 eV for each such atom, so HSE06-D3(BJ)'s values are less sure."]}}}, "inhibitor_on_the_clean_surfaces": {"nitrided Si": {"cell": "1.18 nm², 88 atoms before the gas, 2×2 k-points and 510 eV", "whole_molecule": {"held_by": "1 hydrogen bond between its H and the face's N", "shortest_distances_Å": {"its H to the face's N": 2.38}, "binding_energy_eV": {"r²SCAN+rVV10": -0.65, "rev-vdW-DF2": -0.64, "optB88-vdW": -0.76, "HSE06-D3(BJ)": -0.73, "ωB97M-V": -0.68, "spread": "0.12 eV (18%)"}, "vibrations": "calculated", "desorption": {"log10_prefactor_per_second_at_400_C": 16.6, "log10_rate_constant_per_second": {"r²SCAN+rVV10": [11.6, 12.8, "at once"], "rev-vdW-DF2": [11.8, 12.9, "at once"], "optB88-vdW": [10.6, 12.0, 12.8], "HSE06-D3(BJ)": [10.9, 12.2, 13.0], "ωB97M-V": [11.4, 12.6, "at once"], "spread": [1.2, 0.9, null]}}}, "fastest_reaction_by_r²SCAN+rVV10_at_400_C": {"equation": "NH₂* + aniline → NHPh* + NH₃", "sort": "condensation of its N–H with the face's N–H group", "lengths_at_its_top_Å": {"N–H, parting": 1.33, "H–N, forming": 1.24, "Si–N, forming": 2.14}, "barrier_eV": {"r²SCAN+rVV10": 1.46, "rev-vdW-DF2": 1.38, "optB88-vdW": 1.46, "HSE06-D3(BJ)": 1.49, "ωB97M-V": 1.64, "spread": "0.26 eV (18%)"}, "top_eV": {"r²SCAN+rVV10": 0.81, "rev-vdW-DF2": 0.74, "optB88-vdW": 0.7, "HSE06-D3(BJ)": 0.76, "ωB97M-V": 0.96, "spread": "0.26 eV (32%)"}, "reaction_energy_with_the_by_product_in_the_gas_eV": {"r²SCAN+rVV10": -0.21, "rev-vdW-DF2": -0.2, "optB88-vdW": -0.27, "HSE06-D3(BJ)": -0.28, "ωB97M-V": -0.26, "spread": "0.08 eV (38%)"}, "desorption_barrier_of_the_by_product_eV": {"r²SCAN+rVV10": 0.35, "rev-vdW-DF2": 0.33, "optB88-vdW": 0.38, "HSE06-D3(BJ)": 0.36, "ωB97M-V": 0.41, "spread": "0.08 eV (23%)"}, "vibrations": "calculated and estimated", "log10_prefactor_per_second_at_400_C": 11.4}, "log10_rate_of_the_fastest_reaction_per_site_per_second": {"r²SCAN+rVV10": [-6.7, -6.2, -5.1], "rev-vdW-DF2": [-7.0, -5.7, -4.7], "optB88-vdW": [-5.6, -5.4, -4.4], "HSE06-D3(BJ)": [-6.1, -5.8, -4.8], "ωB97M-V": [-6.3, -6.0, -6.0], "spread": [1.4, 0.8, 1.6]}, "other_reactions": [{"equation": "aniline → NHPh* + H*, by N–H scission, opening one of the face's Si–Si bonds", "doubts": ["Some of these results are doubtful; see the notes after them."], "r²SCAN+rVV10": {"reaction_energy_eV": -0.68}, "notes_on_the_results": {"doubts": ["At 400 °C its product mostly falls back.", "One of its bonds parts where no saddle was located, so its saddle is that of another stage."]}}, {"equation": "Si–H* + aniline → Si–NHPh* + H₂", "r²SCAN+rVV10": {"top_eV": 1.32, "reaction_energy_with_the_by_product_in_the_gas_eV": -0.52}}]}, "HfO₂": {"cell": "1.19 nm², 105 atoms before the gas, 1×1 k-points and 540 eV", "whole_molecule": {"held_by": "1 bond between its N and the face's Hf and 1 hydrogen bond between its H and the face's O", "shortest_distances_Å": {"its N to the face's Hf": 2.45, "its H to the face's O": 1.93}, "bader_charge_of_the_bound_molecule_e": 0.05, "binding_energy_eV": {"r²SCAN+rVV10": -1.4, "rev-vdW-DF2": -1.18, "optB88-vdW": -1.42, "HSE06-D3(BJ)": -1.54, "ωB97M-V": -1.5, "spread": "0.36 eV (26%)"}, "vibrations": "calculated", "desorption": {"log10_prefactor_per_second_at_400_C": 18.1, "log10_rate_constant_per_second": {"r²SCAN+rVV10": [6.0, 8.7, 10.4], "rev-vdW-DF2": [8.1, 10.3, 11.7], "optB88-vdW": [5.8, 8.6, 10.3], "HSE06-D3(BJ)": [4.7, 7.7, 9.6], "ωB97M-V": [5.1, 8.0, 9.8], "spread": [3.4, 2.6, 2.1]}}}, "fastest_reaction_by_r²SCAN+rVV10_at_400_C": {"equation": "OH* + aniline → NHPh* + H₂O", "sort": "condensation of its N–H with the face's O–H group", "lengths_at_its_top_Å": {"N–H, parting": 1.44, "H–O, forming": 1.11, "Hf–N, forming": 2.28}, "barrier_eV": {"r²SCAN+rVV10": 1.07, "rev-vdW-DF2": 1.0, "optB88-vdW": 1.08, "HSE06-D3(BJ)": 1.08, "ωB97M-V": 1.2, "spread": "0.20 eV (19%)"}, "top_eV": {"r²SCAN+rVV10": -0.33, "rev-vdW-DF2": -0.18, "optB88-vdW": -0.34, "HSE06-D3(BJ)": -0.45, "ωB97M-V": -0.29, "spread": "0.27 eV (82%)"}, "reaction_energy_with_the_by_product_in_the_gas_eV": {"r²SCAN+rVV10": 0.28, "rev-vdW-DF2": 0.39, "optB88-vdW": 0.29, "HSE06-D3(BJ)": 0.1, "ωB97M-V": 0.25, "spread": "0.29 eV (104%)"}, "desorption_barrier_of_the_by_product_eV": {"r²SCAN+rVV10": 0.63, "rev-vdW-DF2": 0.58, "optB88-vdW": 0.65, "HSE06-D3(BJ)": 0.58, "ωB97M-V": 0.6, "spread": "0.07 eV (11%)"}, "vibrations": "calculated", "log10_prefactor_per_second_at_400_C": 13.3}, "log10_rate_of_the_fastest_reaction_per_site_per_second": {"r²SCAN+rVV10": [2.0], "rev-vdW-DF2": [0.3, 1.0, 1.2], "optB88-vdW": [1.1, 1.8, 2.0], "HSE06-D3(BJ)": [2.4, 3.2, 2.9], "ωB97M-V": [1.2, 2.0]}, "other_reactions": [{"equation": "aniline → aniline*, which only swaps a proton with the face", "doubts": ["Some of these results are doubtful; see the notes after them."], "r²SCAN+rVV10": {"reaction_energy_eV": -1.37}, "notes_on_the_results": {"doubts": ["At 400 °C its product mostly falls back.", "Its saddle is very loose, or another motion's.", "Bonds other than its own changed too, and the energies include that.", "Its product is the whole molecule again, so its energy is no scission's, and its rate is only that of the swap."]}}]}}, "inhibitor_layers": {"nitrided Si": {"form": "a layer of C₆H₆N and H from aniline, held by N–Si bonds, in which each molecule has opened one of the face's own bonds (aniline → C₆H₆N* + H*)", "molecules_in_the_cell": 3, "molecules_per_nm2": 2.5, "height_Å": 4.5, "bonds_to_the_face": {"N–Si": {"for_each_molecule": 1.0, "mean_Å": 1.74}}, "share_of_the_face_hidden_from_above": 0.68, "widest_opening_from_above_Å": 4.8, "widest_opening_with_one_missing_Å": 6.2, "face's_protons_left_in_the_cell": {"N–H": 8}, "energy_of_adding_the_first_eV": {"r²SCAN+rVV10": -0.72, "rev-vdW-DF2": -0.64, "optB88-vdW": -0.85, "HSE06-D3(BJ)": -0.74, "ωB97M-V": -0.87, "spread": "0.23 eV (32%)"}, "notes_on_the_results": {"doubts": ["By r²SCAN+rVV10 this form wouldn't be taken up in 100 s at 100 Pa and then stay for a second, between 100 and 300 °C, so the layer may not form."]}}, "HfO₂": {"form": "a layer of C₆H₆N from aniline, held by N–Hf bonds, in place of some of the face's OH (aniline + OH* → C₆H₆N* + H₂O)", "molecules_in_the_cell": 5, "molecules_per_nm2": 4.2, "height_Å": 4.2, "bonds_to_the_face": {"N–Hf": {"for_each_molecule": 1.6, "mean_Å": 2.26}}, "share_of_the_face_hidden_from_above": 0.95, "widest_opening_from_above_Å": 1.2, "widest_opening_with_one_missing_Å": 2.3, "face's_protons_left_in_the_cell": {"O–H": 3}, "energy_of_adding_the_first_eV": {"r²SCAN+rVV10": 0.23, "rev-vdW-DF2": 0.34, "optB88-vdW": 0.24, "HSE06-D3(BJ)": 0.04, "ωB97M-V": 0.19, "spread": "0.30 eV (130%)"}, "loss_by_heat": {"equation": "C₆H₆N* + H* → aniline", "doubts": ["Some of these results are doubtful; see the notes after them."], "top_eV": {"r²SCAN+rVV10": 0.67, "rev-vdW-DF2": 0.63, "optB88-vdW": 0.62, "HSE06-D3(BJ)": 0.66, "ωB97M-V": 0.67, "spread": "0.05 eV (7%)"}, "reaction_energy_with_the_by_product_in_the_gas_eV": {"r²SCAN+rVV10": 1.11, "rev-vdW-DF2": 0.84, "optB88-vdW": 1.06, "HSE06-D3(BJ)": 1.26, "ωB97M-V": 1.13, "spread": "0.42 eV (38%)"}, "vibrations": "calculated and estimated", "log10_rate_per_molecule_per_second": {"r²SCAN+rVV10": [4.8, 7.6, 9.0], "rev-vdW-DF2": [6.7, 8.4, 9.4], "optB88-vdW": [4.2, 7.2, 9.0], "HSE06-D3(BJ)": [3.6, 6.8, 8.6], "ωB97M-V": [3.7, 6.9, 8.7], "spread": [3.1, 1.6, 0.8]}, "notes_on_the_results": {"doubts": ["A stretch of its way has no located saddle, and a higher one may lie there.", "Its top has no imaginary vibration among the atoms that were moved, so it's very flat, or needs more of the face to move.", "The layer is crowded, in that its weakest molecule gains 0.5 eV less than a lone one in r²SCAN+rVV10. Any one molecule's loss can relieve that, so a fast loss may only thin the layer."]}}, "loss_by_H₂": {"equation": "C₆H₆N* + H₂ → aniline + H*", "doubts": ["Some of these results are doubtful; see the notes after them."], "top_eV": {"r²SCAN+rVV10": 0.98, "rev-vdW-DF2": 1.0, "optB88-vdW": 1.02, "HSE06-D3(BJ)": 0.96, "ωB97M-V": 1.02, "spread": "0.06 eV (6%)"}, "reaction_energy_with_the_by_product_in_the_gas_eV": {"r²SCAN+rVV10": 1.56, "rev-vdW-DF2": 1.39, "optB88-vdW": 1.67, "HSE06-D3(BJ)": 1.59, "ωB97M-V": 1.56, "spread": "0.28 eV (18%)"}, "vibrations": "calculated", "log10_rate_per_molecule_per_second": {"r²SCAN+rVV10": [-6.9, -4.4, -3.0], "rev-vdW-DF2": [-6.7, -4.5, -3.0], "optB88-vdW": [-7.7, -4.7, -3.2], "HSE06-D3(BJ)": [-6.9, -4.2, -2.8], "ωB97M-V": [-7.1, -4.7, -3.2], "spread": [1.0, 0.5, 0.4]}, "notes_on_the_results": {"doubts": ["A path with a saddle 0.15 eV lower was passed over, for its poorer product or its other stages.", "The layer is crowded, in that its weakest molecule gains 0.5 eV less than a lone one in r²SCAN+rVV10. Any one molecule's loss can relieve that, so a fast loss may only thin the layer."]}}, "notes_on_the_results": {"doubts": ["At 200 °C, with the inhibitor at 100 Pa and what it gives off at 0.1 Pa, this layer's free energy is about 1.2 eV a cell above that of the clean face, by r²SCAN+rVV10 and a lone molecule's thermal terms. So it would fill only with more of the inhibitor, or less of that gas."]}}}, "precursor_on_a_full_layer": {"nitrided Si": "It wasn't calculated, since this layer isn't shown to stay at any of these temperatures, by any of the methods.", "HfO₂": {"note": "These take the layer as given, though r²SCAN+rVV10 doesn't show it to stay at 250 or 400 or 550 °C.", "cell": "1.19 nm², with 160 atoms in the slab and its layer, 1×1 k-points and a cutoff of 540 eV", "doubts": ["Some of these results are doubtful; see the notes after them."], "not_searched": ["The clean face's reaction O–H* + MoO₂Cl₂ → O–MoOCl₂(OH)* wasn't searched here."], "whole_molecule": {"held_by": "hydrogen bonding of its O to an inhibitor's H", "shortest_distances_Å": {"its O to an inhibitor's H": 2.2}, "height_of_its_Mo_above_the_undisturbed_layer's_highest_heavy_atom_Å": -0.7, "bader_charge_of_the_bound_molecule_e": -0.09, "binding_energy_eV": {"r²SCAN+rVV10": -0.51, "rev-vdW-DF2": -0.35, "optB88-vdW": -0.58, "HSE06-D3(BJ)": -0.58, "spread": "0.23 eV (45%)"}, "vibrations": "estimated", "desorption": {"log10_rate_constant_per_second": {"r²SCAN+rVV10": [12.8, "at once", "at once"], "rev-vdW-DF2": ["at once", "at once", "at once"], "optB88-vdW": [12.2, "at once", "at once"], "HSE06-D3(BJ)": [12.2, "at once", "at once"]}}}, "fastest_reaction_by_r²SCAN+rVV10_at_400_C": {"doubts": ["Some of these results are doubtful; see the notes after them."], "sort": "exchange of its Cl with the face's O–H", "lengths_at_its_top_Å": {"O–H, parting": 1.41, "H–Cl, forming": 1.42, "Mo–O, forming": 1.82}, "barrier_eV": {"r²SCAN+rVV10": 0.57, "rev-vdW-DF2": 0.69, "optB88-vdW": 0.66, "HSE06-D3(BJ)": 0.83, "spread": "0.26 eV (46%)"}, "top_eV": {"r²SCAN+rVV10": 0.05, "rev-vdW-DF2": 0.34, "optB88-vdW": 0.08, "HSE06-D3(BJ)": 0.24, "spread": "0.29 eV"}, "reaction_energy_with_the_by_product_in_the_gas_eV": {"r²SCAN+rVV10": 0.06, "rev-vdW-DF2": 0.25, "optB88-vdW": 0.05, "HSE06-D3(BJ)": 0.14, "spread": "0.20 eV"}, "vibrations": "calculated and from the clean face and estimated", "log10_prefactor_per_second_at_400_C": 10.7, "notes_on_the_results": {"doubts": ["Its saddle wasn't followed down to the reactants and the products.", "In the learned potential its products didn't keep the equation's bonds while they lay together on the surface, so only their energy apart is given.", "Other bonds changed too, or an inhibitor was pushed up, and the energies include that."]}}, "log10_rate_of_the_fastest_reaction_per_site_per_second": {"r²SCAN+rVV10": [-2.1, -2.1, -2.0], "rev-vdW-DF2": [-4.9, -4.2, -3.8], "optB88-vdW": [-2.4, -2.3, -2.2], "HSE06-D3(BJ)": [-4.0, -3.5, -3.2], "spread": [2.8, 2.1, 1.8]}, "other_reactions": [{"doubts": ["Some of these results are doubtful; see the notes after them."], "notes_on_the_results": {"doubts": ["At 400 °C its product mostly falls back.", "Its saddle wasn't followed down to the reactants and the products."]}}, {"doubts": ["Some of these results are doubtful; see the notes after them."], "r²SCAN+rVV10": {"top_eV": 0.21, "reaction_energy_with_the_by_product_in_the_gas_eV": -0.16}, "notes_on_the_results": {"doubts": ["Its saddle wasn't followed down to the reactants and the products.", "Its saddle is so flat that the precursor's and the reacting atoms' vibrations show no unstable mode, so it may be only a shoulder.", "Other bonds changed too, or an inhibitor was pushed up, and the energies include that."]}}], "notes_on_the_results": {"doubts": ["D3's coefficients for Mo switch near these structures, by a step of about 0.15 eV for each such atom, so HSE06-D3(BJ)'s values are less sure."]}}}, "precursor_on_a_layer_with_one_molecule_missing": {"nitrided Si": "It wasn't calculated, since this layer isn't shown to stay at any of these temperatures, by any of the methods.", "HfO₂": {"note": "These take the layer as given, though r²SCAN+rVV10 doesn't show it to stay at 250 or 400 or 550 °C.", "cell": "1.19 nm², with 149 atoms in the slab and its layer, 1×1 k-points and a cutoff of 540 eV", "doubts": ["Some of these results are doubtful; see the notes after them."], "not_searched": ["The clean face's reaction O–H* + MoO₂Cl₂ → O–MoOCl₂(OH)* wasn't searched here.", "The products of scission of its Mo–Cl bond were only the bound precursor, with a bridging ligand."], "whole_molecule": {"held_by": "bonding of its Mo to the face's O, bonding of its O to the face's Hf and bonding of its Cl to the face's Hf", "shortest_distances_Å": {"its Mo to the face's O": 2.04, "its O to the face's Hf": 2.38}, "height_of_its_Mo_above_the_undisturbed_layer's_highest_heavy_atom_Å": -4.0, "bader_charge_of_the_bound_molecule_e": -0.22, "binding_energy_eV": {"r²SCAN+rVV10": -1.29, "rev-vdW-DF2": -0.87, "optB88-vdW": -1.14, "HSE06-D3(BJ)": -1.29, "spread": "0.42 eV (33%)"}, "vibrations": "estimated", "desorption": {"log10_prefactor_per_second_at_400_C": 18.3, "log10_rate_constant_per_second": {"r²SCAN+rVV10": [6.0, 8.7, 10.5], "rev-vdW-DF2": [10.0, 11.9, 13.0], "optB88-vdW": [7.4, 9.8, 11.4], "HSE06-D3(BJ)": [6.0, 8.8, 10.5], "spread": [4.0, 3.2, 2.5]}}}, "fastest_reaction_by_r²SCAN+rVV10_at_400_C": {"doubts": ["Some of these results are doubtful; see the notes after them."], "sort": "exchange of its Cl with the face's O–H", "lengths_at_its_top_Å": {"O–H, parting": 1.4, "H–Cl, forming": 1.44, "Mo–O, forming": 1.89}, "barrier_eV": {"r²SCAN+rVV10": 1.26, "rev-vdW-DF2": 1.03, "optB88-vdW": 1.05, "HSE06-D3(BJ)": 1.28, "spread": "0.25 eV (20%)"}, "top_eV": {"r²SCAN+rVV10": -0.03, "rev-vdW-DF2": 0.16, "optB88-vdW": -0.09, "HSE06-D3(BJ)": -0.01, "spread": "0.25 eV"}, "reaction_energy_with_the_by_product_in_the_gas_eV": {"r²SCAN+rVV10": -0.41, "rev-vdW-DF2": -0.22, "optB88-vdW": -0.4, "HSE06-D3(BJ)": -0.64, "spread": "0.42 eV (102%)"}, "vibrations": "calculated and from the clean face and estimated", "log10_prefactor_per_second_at_400_C": 13.2, "notes_on_the_results": {"doubts": ["Its own way in had a hump, which isn't counted, since in the learned potential another pose gets to the face more easily. No path between the two was searched.", "In DFT its products didn't keep the equation's bonds while they lay together on the surface, so only their energy apart is given.", "Other bonds changed too, or an inhibitor was pushed up, and the energies include that."]}}, "log10_rate_of_the_fastest_reaction_per_site_per_second": {"r²SCAN+rVV10": [-0.7, -0.8, -0.9], "rev-vdW-DF2": [-2.5, -2.2, -2.0], "optB88-vdW": [-0.1, -0.3, -0.5], "HSE06-D3(BJ)": [-0.9, -1.0, -1.0], "spread": [2.4, 1.5]}, "notes_on_the_results": {"doubts": ["Other bonds changed too, or an inhibitor was pushed up, and the energies include that.", "D3's coefficients for Mo switch near these structures, by a step of about 0.14 eV for each such atom, so HSE06-D3(BJ)'s values are less sure."]}}}, "comparison": {"about": "These are calculated steps on ideal slabs, and no forecast of whether or where a film grows, even where the methods agree. A rule that we built on such steps called 22 of 50 published cases of selective deposition rightly (44%), where always saying “no selectivity” gets 25. What follows comes from the same states as the rates above. The precursor's uptake is how often an empty site gains it for at least a second. Where the bound molecule stays that long, every collision is assumed to count, less any that a calculated saddle before that state turns back. Otherwise it's the collisions times the chance of its likeliest reaction that leaves its central atom there. It has a range where a product can fall back or carry that atom off, or where the whole molecule, if it ignored its neighbours, would fill most sites but leaves within a second, as the further step that uses that state up takes a second or no time. Where r²SCAN+rVV10 has a by-product leave within that second, its calculated exit is the further step, and gives no range. By our own criterion the inhibitor stays where a lone molecule takes the layer's form within 100 s at 100 Pa, and then can't return to the gas within a second. A form that loses an H to a metal, or an acidic one to a bare metallic nitride's N or a metal's adsorbed O (whose hop to the metal is assumed), stays instead unless it's over 0.2 eV uphill in free energy, with that H adsorbed or gone as H₂ at 0.1 Pa, and always where we lack the H's energy. The layer is then taken to be complete, unless heat removes one of its molecules, or takes one over the top of a scission on a metal (other than a β hydrogen's), within a second, which may only thin it, and the precursor then has no rate. Nor has it where a form that wouldn't last crosses such a top, or loses one of two fragments other than H, sooner than it returns to the gas. Otherwise, where no form stays the surface is taken to be clean, though a few molecules may still break there, and where only another form does, whose layer wasn't calculated, the precursor has no rate. A layer is full by our own cut-off on what a further molecule gains, and a missing molecule's site is as it was before the inhibitor came. Further bonds, cross-links and reactions of a molecule's leftover ligands are left out, and only a few sorts of loss were searched. A form that has given off a by-product is assumed not to return, though on a hydroxylated oxide it might, by taking a neighbouring OH's proton.", "the_inhibitor's_fate": {"nitrided Si": {"r²SCAN+rVV10": ["reacts too slowly to stay", "doesn't stay", "doesn't stay"], "rev-vdW-DF2": ["doesn't stay", "doesn't stay", "doesn't stay"], "optB88-vdW": ["reacts too slowly to stay", "doesn't stay", "doesn't stay"], "HSE06-D3(BJ)": ["doesn't stay", "doesn't stay", "doesn't stay"], "ωB97M-V": ["reacts too slowly to stay", "doesn't stay", "doesn't stay"]}, "HfO₂": {"r²SCAN+rVV10": ["thins or decomposes", "thins or decomposes", "thins or decomposes"], "rev-vdW-DF2": ["thins or decomposes", "thins or decomposes", "thins or decomposes"], "optB88-vdW": ["thins or decomposes", "thins or decomposes", "thins or decomposes"], "HSE06-D3(BJ)": ["thins or decomposes", "thins or decomposes", "thins or decomposes"], "ωB97M-V": ["thins or decomposes", "thins or decomposes", "thins or decomposes"]}}, "log10_of_the_precursor's_uptake_on_nitrided Si_over_that_on_HfO₂": {"without the inhibitor": {"r²SCAN+rVV10": [-0.7, -1.6, -2.1], "rev-vdW-DF2": [-1.4, -2.4], "optB88-vdW": [-0.5, -1.2], "HSE06-D3(BJ)": [-0.1, -0.4, -1.1]}}, "at_400_C": {"the inhibitor": "By r²SCAN+rVV10, on nitrided Si the inhibitor doesn't stay, and on HfO₂ it thins or decomposes. On HfO₂ heat removes a better-held molecule of the layer in very roughly 10^-8 s (C₆H₆N* + H* → aniline, +1.1 eV). What that leaves can differ from the calculated gap.", "without the inhibitor": "By r²SCAN+rVV10, on nitrided Si the precursor is taken up by reacting (N–H* + MoO₂Cl₂ → N–MoO₂Cl* + HCl), at about 10^3 s⁻¹. On HfO₂ the precursor is taken up by reacting (O–H* + MoO₂Cl₂ → O–MoO₂Cl* + HCl), at very roughly 10^4 s⁻¹. On HfO₂ the top is approximate, so the rate is rough. Its calculated uptake is at least tenfold faster on HfO₂ by r²SCAN+rVV10, rev-vdW-DF2 and optB88-vdW, but within tenfold on the two by HSE06-D3(BJ). It's over 1 s⁻¹ on both by all 4 methods."}}}